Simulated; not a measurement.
{"formula": "Pb7Bi4Se13", "space_group": "C2/m", "property": "the band gap in LAK, TASK, mTASK or HLE17, semilocal stand-ins for a hybrid", "method": {"name": "a meta-GGA made for gaps, starting from the crystal as relaxed in r²SCAN+rVV10", "program": "VASP 6.6.1", "settings": {"functional": "TASK"}, "run_in": "TASK", "in_general": "Each meta-GGA is self-consistent on the ground state's structure and magnetic order, without spin–orbit coupling. Against measured gaps, our mean signed errors for s–p semiconductors and for insulators over 4.5 eV were: TASK +0.1 and −0.5 eV, mTASK +0.4 and +0.5, LAK −0.2 and −2.4, HLE17 −0.3 and −1.7, and r²SCAN −0.6 and −2.5. All were low for oxides with empty d shells, and TASK averaged −0.7 in oxides and fluorides. VASP gives the levels, and our own scripts find the band edges. Any check in GPAW calls Libxc through a wrapper of our own for LAK and HLE17, and makes some of its PAW files afresh.", "caveats": ["With Tl, Pb or Bi, TASK's gaps lay 0.9 eV over the measured ones on average in our 15 tests, partly for want of spin–orbit coupling.", "The real crystal has Pb and Bi partly mixed. This is an ordered model of it."]}, "notes": ["With Tl, Pb or Bi, TASK's gaps lay 0.9 eV over the measured ones on average in our 15 tests, partly for want of spin–orbit coupling."], "values": {"band_gap_in_TASK_in_eV": 1.37, "excess_of_the_least_direct_gap_over_the_band_gap_in_TASK_in_eV": 0}, "structure": {"cell": {"a": 14.072, "b": 4.229, "c": 23.654, "beta": 96.79}, "sites": [["Pb", "2a", 0, 0, 0], ["Pb", "4i", 0.1472, 0, 0.5414], ["Pb", "4i", 0.2611, 0, 0.2844], ["Pb", "4i", 0.4799, 0, 0.163], ["Bi", "4i", 0.2571, 0, 0.9138], ["Bi", "4i", 0.4407, 0, 0.6234], ["Se", "2d", 0, 0.5, 0.5], ["Se", "4i", 0.0784, 0, 0.6518], ["Se", "4i", 0.1207, 0, 0.1178], ["Se", "4i", 0.1514, 0, 0.8071], ["Se", "4i", 0.2082, 0, 0.408], ["Se", "4i", 0.3672, 0, 0.0402], ["Se", "4i", 0.3834, 0, 0.7314]], "relaxed_in": "r²SCAN+rVV10", "starting_structure": "a calculated one from the Materials Project"}, "notes_on_the_results": {"notes": ["Band gap in TASK, by VASP, on the structure that r²SCAN+rVV10 gave: 1.37 eV, direct, at the zone-boundary point k = (1, 0, −0.5). Here k is in the reciprocal axes of the conventional cell.", "Band gap in r²SCAN+rVV10 itself, by our DFT code in the ground state: 0.77 eV, direct, at the zone-boundary point k = (1, 0, −0.5)."]}, "run_times": {"this_calculation": ["VASP, TASK ground state and band-edge search (24 atoms, 40 k-points): 29 min on 16 vCPUs (AMD EPYC)."]}}